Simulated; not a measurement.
{"film": "WSi2", "face": "tetragonal WSi₂(112)", "precursor": "WOCl4", "co_reactants": ["SiH3CH3"], "about": "A calculated cycle of thermal atomic layer deposition (ALD), in growth on one face of the film itself, so it says nothing of nucleation on another material. Its values are calculated, and use a measurement only where they say so. The precursor and the process may never have been tried, and volatility wasn't calculated. * marks an adsorbed species, (g) a gas and (s) a solid. Formulas show which atoms are joined, and no multiple bonds.", "caveat": "In rev-vdW-DF2's tests of this slab with Cl, CO and an adatom, a finer k-mesh than the energies' moved an energy of adsorption by up to 0.005 eV (0.3%), a wider cell (where the site was the same) by 0.04 eV (2.4%), and more held layers by 0.09 eV (5.5%), where the percentages are of those energies' mean size. Its outer atoms shift off their symmetric places, in patterns that lie within 0.02 eV a cell of one another. The film is taken to be this form of the crystal, though it may grow in another, or be amorphous.", "series": ["Thermal ALD on tetragonal WSi₂(112) with SiH3CH3, in which the metal's precursor changes", "Thermal ALD on tetragonal WSi₂(112) from WOCl4, in which the co-reactant changes", "Thermal ALD from WOCl4 and SiH3CH3, in which the film or its face changes"], "conditions": "WOCl4 at 10 Pa for 2 s, then SiH3CH3 at 100 Pa for 10 s, each followed by 5 s in vacuum.", "method": {"slab": "The slab was cut from the crystal at rev-vdW-DF2's lattice (a = 3.226, c = 7.858 Å), and is 8.4 Å thick, with its lowest 57% of atoms held and Si outermost. In rev-vdW-DF2 it had the lowest surface energy of 19 endings of 9 low-index faces that aren't polar, each in its smallest cell, at chemical potentials midway between those of the film's equilibria with its two neighbouring solids.", "dft": "Plane-wave PAW DFT in our DFT code. Each adsorbed fragment and each step was calculated alone on a slab about 11 to 14 Å wide. Learned potentials proposed poses and paths, and rev-vdW-DF2 gave the structures and the adsorbates' harmonic vibrations. r²SCAN+rVV10, optB88-vdW and RPBE are single points on those. optB88-vdW is close kin to rev-vdW-DF2, so their agreement shows little. RPBE has no dispersion, and can leave a molecule unbound on those structures, which acts as a false barrier to its landing, so its kinetics means little for bulky precursors.", "network": "The steps were listed by rule: the loss of each ligand, the scissions of small fragments, chosen transfers of H and of ligands, and the ways to volatile products. A step outside that list may be faster. A metal complex or silane that any of our cycles doses is taken only in the pose in which it lands, even where a step makes it on the face. Some have a form that is lower by 0.2 to about 2 eV, so such a step can be far too slow. No step here joins C* to C2*, which can matter. ", "rates": "Harmonic transition-state theory, on the adsorbates' own modes less a saddle's lowest, with those under 50 cm⁻¹ raised to that, and ideal gases with their full entropy. There's no tunnelling, and equivalent paths count once. Diffusion and a molecule's landing in its adsorbed state are assumed to have no barrier. An atom joins or leaves a solid, with no barrier, as a bare adatom. On a flat face a lone one usually lies well above the solid, so the last ligand may leave more easily at a real step or island. A metal atom can also do so with one of the face's O, as at a kink, and in a further run with one halogen. Either can give etching, which may or may not be real. Where DFT's layers of a compound film's own elements, or of Al or Zn, gather into islands, atoms also pass straight between those and the solids, which can speed etching as well as growth, though a step's values are a lone adatom's. Other atoms first have to leave theirs.", "simulation": "Our own mean-field rate equations, with 15 sites a nm² and nothing fitted to measurements, ran from the clean face for up to 100 cycles. Residues can go on building up for thousands, so even a growth that isn't marked as still changing may later fall, or stop. By-products never return, one with a metal, Si or B but no C or H leaves no faster than its vapour pressure in that functional allows (where it isn't also a reactant, and the calculated solids and 100 Pa of O2 can make it up; RPBE's is often many powers of ten above the others', and can give false etching), and the face keeps its structure. In a cycle, residues stay on top and block the face, and a solid that their chemical potentials favour is only noted. The precursor was also run by itself, on the steps that all its cycles on this face share, and once more with its metal's carbides, nitrides, oxides and phosphides free to grow and one atomic layer of the film within reach. Any carbon of its own can also become graphite, with no barrier, in a third such run, and in no other. In those three its own O, and its N except on a nitride, are crowded as its other fragments are. No other solid has a surface of its own, so the model can miss the growth of an oxide that ends a real window. The cycles ended sooner only where they repeated exactly, or were very slow to integrate. Any others are marked as still changing if their deposit varied by over 5% plus 0.005 atoms a nm² in the last 30, unless they swing. A swing's mean can depend on the time steps. The metal and each calculated compound of the film's two elements can grow, with no barrier to nucleation or to mixing, though a bare metal atom reaches a compound only through its pure solid, and one atomic layer of the earlier film can react in each cycle, or in the whole of a reactant's run by itself. Many windows rest on that depth. Si or B that nothing takes up stays adsorbed, so its dose limits itself by assumption. Bare foreign adatoms that are under 1e-20 a site name no solid, unless the face also holds islands of them, or bare carbon chains.", "crowding": "A fragment's binding weakens as in DFT's layers of it, or of one with the same two or more atoms other than H, and steeply beyond the densest, which a small cell can make too sharp for a large ligand. Any other, and NH3, is raised by the layer's spreading pressure times its van der Waals footprint, and if it's volatile by at most its binding. Any attraction in DFT's layers is left out, unless single atoms gather into islands. A gas with a calculated vapour pressure counts as volatile above 1e-4 Pa, a sharp switch that can itself start or stop the growth. Only this cycle's own layers lend their curves, so another cycle on this face may crowd the same fragment differently. A molecule that may lie on top of the layer takes almost no room, so one that evaporates slowly can pile up past a layer. A metal complex's saddle is raised as its reactants are, and any other by the mean of its two sides. There are no hydrogen bonds between unlike species, so NH3 and H2O are hindered too much. In 5678 of our rev-vdW-DF2 calculations of a fragment or a saddle in a layer of another, made after this rule was chosen, the mean rise was 0.52 eV, and 0.80 eV by this rule, whose mean error was 0.50 eV (77% of the rises' mean size). 40% of those layers were of O, CO, Cl or F, and 75% on pure metals. A full layer can jam, since a step's products need their whole size in it, which can give a false lack of growth. Growth can be very sensitive to those sizes: making one residue 7% smaller cut one cycle's a hundredfold, and giving fragments that differ only in H their own sizes, in place of one, moved some onsets by over 200 K, in several functionals alike. The model also assumes that H crowds only H, that bare metal atoms crowd only each other, that a co-reactant's own O, N, halogen, Si, B, Al or Zn species crowd only each other (but for O beside a halide or oxide precursor), and that all the rest crowd each other. In DFT's layers those groups do crowd each other. The assumption stands in for a real layer's defects and for reactions on top of it, so the groups' amounts can add up to more than a real face holds. One further run has a single group."}, "checks_against_measurements": ["This model missed our pass mark against published processes (70% of each outcome right, and temperatures within 50 K, better than guessing their median and 75% in order). So did an earlier version, whose cases guided its changes. It ran at its own doses, on flat faces, and is fitted to no case, but wasn't built blind to any. Growth counted, self-limited or not, at any temperature that the paper tried, unless one foreign solid stayed favoured. The figures are rev-vdW-DF2's. Its new cases are too few for a pass. Of 6 processes that grew the metal, it grew it in 3, but all of those are just old cases with one more dose. In 6 that grew an oxide or a nitride, it grew no metal, but nothing else either. For 7 precursors, its temperatures of decomposition were a mean 219 K from the published ones (42% of the absolute temperature; +162 K with its sign), or 120 K (23%; +40 K) if their carbon can become graphite, against 85 K for guessing their median. Many of the published ones are only upper bounds, and one is disputed. On the old cases, which are no test of the changes, it grew the metal in 19 of the 24 that did (RPBE in 4, and rev-vdW-DF2 in 2 if every adsorbate crowds every other), and wrongly in 3 of the 11 that didn't. It was off by 78 K (16%; +58 K) in 18 lowest reported temperatures of growth, against 47 K for guessing, and by 267 K (50%; +255 K) in 8 of decomposition, or 126 K (24%; +37 K) with graphite, against 86 K. Temperatures outside 50 to 650 °C count as those ends, and without graphite 9 of the 15 precursors didn't decompose below 650 °C. Most of the processes that grew the metal burn the ligands of Ru, Rh or Ir, and none confirms the model's growth from a chloride, or of a silicide or an aluminide.", "Against the tabulated enthalpies of 26 whole reactions of 12 precursors (halides, carbonyls and RuO₄), for each molecule of precursor, the mean absolute error was 1.57 eV (47% of the mean size) in rev-vdW-DF2, 1.59 (47%) in r²SCAN+rVV10, 1.94 (57%) in optB88-vdW and 1.76 (52%) in RPBE. Every one was too far uphill in every method, so the methods' spread doesn't show this error. VASP repeated three of them in all but RPBE, and was a further 0.05 to 0.36 eV uphill (2% to 13% of the error). In rev-vdW-DF2, 93 differences between them of over 0.3 eV (5.1 on average) were 15% off, and 95% had the right sign. So rev-vdW-DF2 missed our pass mark (0.5 eV and 15%). For 3 that burn two precursors' ligands, the mean absolute error was 5.53 eV (8.9% of the mean size) in rev-vdW-DF2, 4.46 (7.1%) in r²SCAN+rVV10, 5.67 (9.1%) in optB88-vdW and 4.88 (7.8%) in RPBE. So rev-vdW-DF2 missed our pass mark (the same).", "Against 15 barriers of small molecules on Ru, Rh, Ir and NiAl, derived from measurements (three are those of functionals that match molecular beams, one of them RPBE), the mean absolute error was 0.41 eV (46% of the mean size) in rev-vdW-DF2, 0.50 (55%) in r²SCAN+rVV10, 0.35 (39%) in optB88-vdW and 0.16 (18%) in RPBE. On average rev-vdW-DF2 put the 7 from the gas 0.56 eV (77%) too low, the 5 splittings on the surface 0.29 eV (31%) too low and the 3 recombinations 0.28 eV (22%) too high. In rev-vdW-DF2, 29 differences between them of over 0.2 eV (0.87 on average) were 58% off, and 86% had the right sign. So rev-vdW-DF2 missed our pass mark (0.2 eV and 25%, with differences under 50% off and 85% right in sign). RPBE met it. Trends between faces are barely tested. No measured case had a halogen, a precursor or a large ligand, or was on Mo or a silicide.", "Against 9 binding energies of H, O and small molecules on Ru, Rh and Ir, derived from measurements, the mean absolute error was 0.33 eV (29% of the mean size) in rev-vdW-DF2, 0.49 (43%) in r²SCAN+rVV10, 0.33 (29%) in optB88-vdW and 0.29 (25%) in RPBE. In rev-vdW-DF2, all of them were too strong. RPBE's error is mostly that of NH₃ and two alkanes, which it binds too weakly or not at all. In rev-vdW-DF2, 7 differences between them of over 0.2 eV (0.61 on average) were 25% off, and 100% had the right sign. So rev-vdW-DF2 missed our pass mark (0.2 eV and 25%, with differences under 50% off and 85% right in sign). Trends between faces are barely tested. No measured case had a halogen, a precursor or a large ligand, or was on Mo or a compound."], "this_network": {"fragments": 77, "steps": {"with a saddle": 118, "with no saddle on their lowest proposed path": 4, "with an estimated top": 5, "dropped, since a fragment of theirs falls apart by itself": 2}, "layers": 16}, "how_steps_are_given": "Each functional's list is the reaction energy and the barrier (electronic, in eV), and log10 of the rate constant per second at 200, 300 and 400 °C. All are for the bare face, and count from reactants that lie apart, so crowding changes them. A rate is the constant times each reactant's coverage, and a landing's is for one site at its dose's pressure. The bonds and the prefactor are rev-vdW-DF2's, and the prefactor goes with the electronic barrier at 300 °C. The lists of fastest steps rank only scissions, chosen transfers and desorption, and not additions or most other reverse steps, which may be faster.", "cycle": {"simulation": "rev-vdW-DF2's at 400 °C", "outcome": "no growth of WSi2, with solid SiO2 favoured", "route": "A closed route for one unit of film, which doesn't run at any useful rate. It's pieced together from the commonest steps in any of that simulation's cycles, with a preference for taking up a co-reactant and for ordinary by-products.", "net": {"reaction": "WOCl4(g) + 3 SiH3CH3(g) → WSi2(s) + SiCl4(g) + C2H4(g) + CO(g) + 7 H2(g)", "electronic energy, and free energy at 200, 300 and 400 °C with each gas at 1 bar, in eV": {"rev-vdW-DF2": [1.19, -2.56, -3.2, -3.85], "r²SCAN+rVV10": [1.45, -2.3, -2.94, -3.6], "optB88-vdW": [1.75, -2.0, -2.64, -3.3], "RPBE": [1.72, -2.03, -2.67, -3.32]}, "agreement": "The functionals agree on the sign at 300 °C, where they differ by up to 0.56 eV, or 20% of its mean size.", "by_other_methods": {"about": "Enthalpy at 298 K, partly from measurement. The gases and the solid's free atoms are in each method, in Gaussians, with rev-vdW-DF2's vibrations. The atoms condense by their elements' measured enthalpies of sublimation (CRC Handbook, 2000), and a compound forms from its elements in rev-vdW-DF2. It has no spin–orbit coupling, whose lowering of a heavy atom would put deposition further downhill. No rate or simulation uses it. Against the tabulated enthalpies of 12 reductions of gaseous halides and oxides by H₂, the mean absolute error was 0.46 eV (20% of the mean size) in ωB97M-V, 0.55 (23%) in ωB97M(2) and 0.35 (15%) in CCSD(T). So ωB97M-V missed our pass mark (0.5 eV and 15%). On the 26 reactions by which the slabs' methods were checked, the mean absolute error was 0.72 eV (21% of the mean size) in ωB97M-V, 0.85 (25%) in ωB97M(2) and 0.32 (9.4%) in CCSD(T). On the 3 that burn ligands, the mean absolute error was 1.68 eV (2.7% of the mean size) in ωB97M-V, 1.68 (2.7%) in ωB97M(2) and 0.32 (2.1%) in CCSD(T) (on the 1 that gave a value). No scored case had Rh or Ir.", "enthalpy_at_25_°C_eV": {"CCSD(T)": -0.43, "ωB97M-V": -0.5, "ωB97M(2)": 0.31}}}, "doses": [{"dose": "WOCl4", "sum": "WOCl4(g) + 1/2 CHC* + 3 Si* → WSi2(s) + SiCl4(g) + CO(g) + 1/2 H*", "steps": [{"step": "WOCl4(g) → WOCl4*", "rev-vdW-DF2": [-2.32, 0.0, 3.6, 3.6, 3.6], "r²SCAN+rVV10": [-2.55, 0.0, 3.6, 3.6, 3.6], "optB88-vdW": [-2.41, 0.0, 3.6, 3.6, 3.6], "RPBE": [-0.83, 0.0, 3.6, 3.6, 3.6]}, {"step": "WOCl4* → WOCl3* + Cl*", "rev-vdW-DF2": [-1.2, 0.36, 8.6, 9.3, 9.8], "r²SCAN+rVV10": [-1.39, 0.26, 9.7, 10.2, 10.5], "optB88-vdW": [-1.09, 0.34, 8.8, 9.4, 9.9], "RPBE": [0.36, 8.7, 9.3, 9.8], "bonds_at_the_saddle": "W–Cl 3.79 Å", "log10_prefactor": 12.5}, {"step": "WOCl3* → WOCl2* + Cl*", "rev-vdW-DF2": [-0.8, 0.05, 12.4, 12.5, 12.5], "r²SCAN+rVV10": [-1.02, 0.0, 13.0, 13.1, 13.1], "optB88-vdW": [-0.74, 0.1, 11.9, 12.0, 12.2], "RPBE": [-1.02, 0.05, 12.4, 12.5, 12.6], "bonds_at_the_saddle": "W–Cl 2.89 Å", "log10_prefactor": 13.0}, {"step": "WOCl2* → WOCl* + Cl*", "rev-vdW-DF2": [-1.01, 0.1, 11.6, 11.8, 12.0], "r²SCAN+rVV10": [-1.03, 0.1, 11.6, 11.8, 12.0], "optB88-vdW": [-1.03, 0.07, 12.0, 12.1, 12.2], "RPBE": [-1.34, 0.02, 12.5, 12.6, 12.6], "bonds_at_the_saddle": "W–Cl 3.07 Å", "log10_prefactor": 12.7}, {"step": "WOCl* → WO* + Cl*", "rev-vdW-DF2": [0.09, 0.54, 6.5, 7.5, 8.2], "r²SCAN+rVV10": [0.19, 0.59, 6.0, 7.1, 7.9], "optB88-vdW": [0.1, 0.56, 6.4, 7.4, 8.1], "RPBE": [-0.16, 0.54, 6.6, 7.6, 8.3], "bonds_at_the_saddle": "W–Cl 3.04 Å", "log10_prefactor": 12.3}, {"step": "CHC* → C2* + H*", "times": "1/2", "rev-vdW-DF2": [1.04, 1.86, -4.8, -1.6, 0.7], "r²SCAN+rVV10": [1.08, 1.91, -5.3, -2.0, 0.4], "optB88-vdW": [1.01, 1.89, -5.1, -1.8, 0.5], "RPBE": [1.01, 1.86, -4.8, -1.5, 0.7], "bonds_at_the_saddle": "C–H 1.55 Å", "log10_prefactor": 14.8}, {"step": "C2* → 2 C*", "times": "1/2", "rev-vdW-DF2": [0.25, 1.76, -5.3, -2.0, 0.2], "r²SCAN+rVV10": [0.32, 1.99, -7.7, -4.1, -1.5], "optB88-vdW": [0.17, 1.62, -3.8, -0.8, 1.3], "RPBE": [0.31, 1.85, -6.2, -2.8, -0.4], "bonds_at_the_saddle": "C–C 2.17 Å", "log10_prefactor": 13.5}, {"step": "WO* → W(s) + O*, as at a kink, with no saddle by assumption", "reaction_energy_eV": {"rev-vdW-DF2": -0.54, "r²SCAN+rVV10": -0.7, "optB88-vdW": -0.56, "RPBE": -0.1}}, {"step": "Cl* + Si* → SiCl*", "rev-vdW-DF2": [0.58, 0.9, 2.6, 4.3, 5.5], "r²SCAN+rVV10": [0.56, 0.95, 2.1, 3.9, 5.1], "optB88-vdW": [0.51, 0.86, 3.1, 4.7, 5.8], "RPBE": [0.59, 0.98, 1.8, 3.6, 4.9], "bonds_at_the_saddle": "Si–Cl 2.27 Å", "log10_prefactor": 12.2}, {"step": "SiCl* + Cl* → SiCl2*", "rev-vdW-DF2": [0.26, 0.55, 6.5, 7.6, 8.3], "r²SCAN+rVV10": [0.29, 0.65, 5.5, 6.7, 7.5], "optB88-vdW": [0.25, 0.57, 6.3, 7.4, 8.1], "RPBE": [0.37, 0.7, 5.0, 6.3, 7.2], "bonds_at_the_saddle": "Cl–Si 2.30 Å", "log10_prefactor": 12.4}, {"step": "SiCl2* + Cl* → SiCl3*", "rev-vdW-DF2": [0.4, 0.62, 5.8, 6.9, 7.7], "r²SCAN+rVV10": [0.46, 0.72, 4.8, 6.1, 7.0], "optB88-vdW": [0.33, 0.67, 5.2, 6.5, 7.4], "RPBE": [0.19, 0.81, 3.8, 5.3, 6.3], "bonds_at_the_saddle": "Si–Cl 2.60 Å", "log10_prefactor": 12.4}, {"step": "SiCl3* + Cl* → SiCl4*", "rev-vdW-DF2": [1.52, 1.95, -8.5, -4.9, -2.3], "r²SCAN+rVV10": [1.64, 2.19, -11.0, -6.9, -4.1], "optB88-vdW": [1.52, 1.95, -8.5, -4.9, -2.3], "RPBE": [1.43, 2.19, -10.9, -6.9, -4.0], "bonds_at_the_saddle": "Cl–Si 2.20 Å", "log10_prefactor": 12.3}, {"step": "SiCl4* → SiCl4(g)", "rev-vdW-DF2": [0.41, 0.41, 11.9, 12.5, 12.9], "r²SCAN+rVV10": [0.43, 0.43, 11.8, 12.4, 12.7], "optB88-vdW": [0.52, 0.52, 10.8, 11.6, 12.1], "RPBE": [-0.23, 0.0, 13.0, 13.1, 13.1], "log10_prefactor": 16.1}, {"step": "1/2 W(s) + Si* → 1/2 WSi2(s)", "times": "2", "reaction_energy_eV": {"rev-vdW-DF2": -0.52, "r²SCAN+rVV10": -0.62, "optB88-vdW": -0.48, "RPBE": -0.51}}, {"step": "C* + O* → CO*", "rev-vdW-DF2": [0.71, 1.59, -3.6, -0.6, 1.4], "r²SCAN+rVV10": [0.95, 1.7, -4.8, -1.6, 0.6], "optB88-vdW": [0.78, 1.64, -4.2, -1.1, 1.0], "RPBE": [0.42, 1.55, -3.1, -0.3, 1.7], "bonds_at_the_saddle": "C–O 1.80 Å", "log10_prefactor": 13.3}, {"step": "CO* → CO(g)", "rev-vdW-DF2": [0.85, 0.85, 7.6, 9.1, 10.0], "r²SCAN+rVV10": [0.83, 0.83, 7.9, 9.3, 10.2], "optB88-vdW": [0.82, 0.82, 7.9, 9.3, 10.2], "RPBE": [0.4, 0.4, 12.5, 13.1, 13.1], "log10_prefactor": 16.5}]}, {"dose": "SiH3CH3", "sum": "3 SiH3CH3(g) + 1/2 H* → C2H4(g) + 7 H2(g) + 1/2 CHC* + 3 Si*", "steps": [{"step": "SiH3CH3(g) → SiH3CH3*", "times": "3", "rev-vdW-DF2": [-0.31, 0.0, 5.1, 5.0, 5.0], "r²SCAN+rVV10": [-0.32, 0.0, 5.1, 5.0, 5.0], "optB88-vdW": [-0.38, 0.0, 5.1, 5.0, 5.0], "RPBE": [0.15, 0.15, 1.4, 1.9, 2.3]}, {"step": "SiH3CH3* → SiH2CH3* + H*", "times": "3", "rev-vdW-DF2": [-1.17, 0.33, 8.8, 9.3, 9.6], "r²SCAN+rVV10": [-1.35, 0.34, 8.8, 9.2, 9.5], "optB88-vdW": [-1.15, 0.42, 7.9, 8.5, 8.9], "RPBE": [-1.19, 0.47, 7.3, 8.0, 8.5], "bonds_at_the_saddle": "Si–H 1.67 Å", "log10_prefactor": 12.2}, {"step": "SiH2CH3* → SiHCH3* + H*", "times": "3", "rev-vdW-DF2": [-0.41, 0.22, 9.5, 9.8, 10.1], "r²SCAN+rVV10": [-0.54, 0.14, 10.4, 10.6, 10.8], "optB88-vdW": [-0.32, 0.35, 8.1, 8.7, 9.1], "RPBE": [-0.21, 0.46, 7.0, 7.8, 8.3], "bonds_at_the_saddle": "Si–H 2.00 Å", "log10_prefactor": 11.8}, {"step": "SiHCH3* → SiCH3* + H*", "times": "3", "rev-vdW-DF2": [-0.24, 0.51, 7.9, 8.8, 9.4], "r²SCAN+rVV10": [-0.3, 0.58, 7.2, 8.2, 8.9], "optB88-vdW": [-0.22, 0.56, 7.4, 8.4, 9.1], "RPBE": [-0.31, 0.53, 7.7, 8.6, 9.3], "bonds_at_the_saddle": "Si–H 2.03 Å", "log10_prefactor": 13.3}, {"step": "SiCH3* → CH3* + Si*", "times": "3", "rev-vdW-DF2": [-0.43, 1.08, 1.8, 3.8, 5.1], "r²SCAN+rVV10": [-0.38, 1.18, 0.7, 2.9, 4.4], "optB88-vdW": [-0.36, 1.18, 0.8, 2.9, 4.4], "RPBE": [-0.43, 1.13, 1.3, 3.4, 4.8], "bonds_at_the_saddle": "C–Si 2.09 Å", "log10_prefactor": 13.3}, {"step": "CH3* → CH2* + H*", "times": "3", "rev-vdW-DF2": [0.41, 1.54, -2.8, -0.2, 1.7], "r²SCAN+rVV10": [0.34, 1.56, -3.0, -0.4, 1.5], "optB88-vdW": [0.42, 1.62, -3.7, -0.9, 1.1], "RPBE": [0.57, 1.78, -5.4, -2.3, -0.1], "bonds_at_the_saddle": "C–H 1.68 Å", "log10_prefactor": 13.4}, {"step": "CH2* → CH* + H*", "times": "3/2", "rev-vdW-DF2": [-0.35, 0.73, 6.6, 7.7, 8.5], "r²SCAN+rVV10": [-0.39, 0.85, 5.3, 6.7, 7.6], "optB88-vdW": [-0.37, 0.77, 6.1, 7.3, 8.2], "RPBE": [-0.31, 0.82, 5.6, 7.0, 7.9], "bonds_at_the_saddle": "C–H 1.62 Å", "log10_prefactor": 14.1}, {"step": "CH2* + CH* → CH2CH*", "rev-vdW-DF2": [0.34, 1.14, 0.9, 3.0, 4.5], "r²SCAN+rVV10": [0.48, 1.27, -0.4, 1.9, 3.6], "optB88-vdW": [0.34, 1.21, 0.2, 2.4, 4.0], "RPBE": [0.26, 1.16, 0.7, 2.9, 4.4], "bonds_at_the_saddle": "C–C 1.82 Å", "log10_prefactor": 13.1}, {"step": "CH* → C* + H*", "times": "1/2", "rev-vdW-DF2": [0.81, 1.89, -5.4, -2.1, 0.2], "r²SCAN+rVV10": [0.87, 2.04, -7.0, -3.5, -1.0], "optB88-vdW": [0.76, 1.91, -5.6, -2.3, 0.0], "RPBE": [0.8, 1.91, -5.6, -2.3, 0.0], "bonds_at_the_saddle": "C–H 1.84 Å", "log10_prefactor": 14.5}, {"step": "CH2* + C* → CH2C*", "times": "1/2", "rev-vdW-DF2": [-0.62, 0.58, 6.9, 8.0, 8.7], "r²SCAN+rVV10": [-0.59, 0.62, 6.5, 7.6, 8.5], "optB88-vdW": [-0.56, 0.6, 6.7, 7.9, 8.6], "RPBE": [-0.59, 0.6, 6.7, 7.8, 8.6], "bonds_at_the_saddle": "C–C 2.54 Å", "log10_prefactor": 13.1}, {"step": "CH2C* → CHC* + H*", "times": "1/2", "rev-vdW-DF2": [-0.21, 3.0, 4.8, 6.0], "r²SCAN+rVV10": [-0.32, 1.07, 2.9, 4.6, 5.9], "optB88-vdW": [-0.22, 1.11, 2.4, 4.2, 5.5], "RPBE": [-0.24, 1.09, 2.6, 4.4, 5.7], "bonds_at_the_saddle": "C–H 1.44 Å", "log10_prefactor": 14.0}, {"step": "CH2CH* + H* → C2H4*", "rev-vdW-DF2": [-0.11, 1.06, 2.1, 4.0, 5.4], "r²SCAN+rVV10": [-0.11, 1.2, 0.7, 2.8, 4.4], "optB88-vdW": [-0.1, 1.12, 1.5, 3.5, 4.9], "RPBE": [-0.17, 1.16, 1.1, 3.2, 4.7], "bonds_at_the_saddle": "C–H 1.72 Å", "log10_prefactor": 13.4}, {"step": "C2H4* → C2H4(g)", "rev-vdW-DF2": [1.39, 1.39, 3.0, 5.4, 7.1], "r²SCAN+rVV10": [1.61, 1.61, 0.6, 3.5, 5.5], "optB88-vdW": [1.36, 1.36, 3.3, 5.7, 7.4], "RPBE": [0.78, 0.78, 9.5, 10.8, 11.7], "log10_prefactor": 17.7}, {"step": "2 H* → H2*", "times": "7", "rev-vdW-DF2": [1.08, 1.73, -4.5, -1.4, 0.8], "r²SCAN+rVV10": [1.31, 1.92, -6.5, -3.0, -0.6], "optB88-vdW": [1.08, 1.8, -5.2, -2.0, 0.3], "RPBE": [1.06, 1.8, -5.1, -1.9, 0.3], "bonds_at_the_saddle": "H–H 0.95 Å", "log10_prefactor": 13.8}, {"step": "H2* → H2(g)", "times": "7", "rev-vdW-DF2": [0.06, 0.06, 11.3, 11.2, 11.2], "r²SCAN+rVV10": [0.06, 0.06, 11.4, 11.3, 11.2], "optB88-vdW": [0.08, 0.08, 11.1, 11.1, 11.1], "RPBE": [-0.02, 0.0, 12.2, 12.0, 11.8], "log10_prefactor": 11.8}]}]}, "competing_reactions": {"fastest_steps_of_each_reactant_and_ligand": {"WOCl4*": [{"step": "WOCl4* → WOCl3* + Cl*", "values": "as above"}, {"step": "WOCl4* + Si* → WOCl3* + SiCl*", "rev-vdW-DF2": [-0.62, 0.46, 7.1, 8.0, 8.6], "r²SCAN+rVV10": [-0.84, 0.48, 7.0, 7.9, 8.5], "optB88-vdW": [-0.58, 0.56, 6.1, 7.1, 7.9], "RPBE": [-0.45, 0.6, 5.7, 6.8, 7.6], "bonds_at_the_saddle": "W–Cl 2.50 Å, Cl–Si 2.37 Å", "log10_prefactor": 12.1}, {"step": "WOCl4* → WCl2* + 2 Cl* + O*", "note": "No minimum was found for WCl4*, whose pieces stand for it.", "rev-vdW-DF2": [-2.58, 1.7, 3.6, 5.0], "r²SCAN+rVV10": [-3.05, 0.97, 2.5, 4.3, 5.6], "optB88-vdW": [-2.43, 1.13, 0.8, 2.9, 4.3], "RPBE": [-2.8, 1.24, -0.3, 1.9, 3.6], "bonds_at_the_saddle": "W–O 2.21 Å", "log10_prefactor": 12.8}, {"step": "WOCl4* → WOCl4(g)", "rev-vdW-DF2": [2.32, 2.32, -6.5, -2.4, 0.5], "r²SCAN+rVV10": [2.55, 2.55, -9.0, -4.4, -1.3], "optB88-vdW": [2.41, 2.41, -7.5, -3.2, -0.2], "RPBE": [0.83, 0.83, 9.4, 10.8, 11.7], "log10_prefactor": 18.0}], "SiH3CH3*": [{"step": "SiH3CH3* → SiH3CH3(g)", "rev-vdW-DF2": [0.31, 0.31, 11.8, 12.2, 12.4], "r²SCAN+rVV10": [0.32, 0.32, 11.7, 12.1, 12.4], "optB88-vdW": [0.38, 0.38, 11.1, 11.6, 11.9], "RPBE": [-0.15, 0.0, 13.0, 13.1, 13.1], "log10_prefactor": 14.9}, {"step": "SiH3CH3* → SiH2CH3* + H*", "values": "as above"}, {"step": "SiH3CH3* → SiH3* + CH3*", "rev-vdW-DF2": [-1.2, 1.21, -1.5, 0.7, 2.2], "r²SCAN+rVV10": [-1.36, 1.19, -1.2, 0.9, 2.4], "optB88-vdW": [-1.17, 1.32, -2.7, -0.3, 1.4], "RPBE": [-1.19, 1.45, -4.0, -1.4, 0.4], "bonds_at_the_saddle": "C–Si 2.21 Å", "log10_prefactor": 11.3}]}, "the_precursor_alone": {"about": "One dose and purge of the precursor on the clean face at 400 °C, in rev-vdW-DF2's simulation.", "gases_given_off_less_taken_up_per_nm2": {"WOCl4(g)": -18, "WOCl3(g)": 13, "SiCl2(g)": 6.7, "SiCl4(g)": 3.3, "WCl4(g)": 0.6, "WO2Cl2(g)": 0.48}, "left_on_each_nm2": {"O*": 4.2, "Cl*": 3.6}, "doubt": "For its gases to leave at 400 °C, the model's crowding has to weaken their binding: WCl4's by at least 2.9 eV. On a real face they may stay, or react in another way.", "one_of_its_routes": "WOCl4(g) → WOCl3(g) + Cl*", "steps": [{"step": "WOCl4(g) → WOCl4*", "values": "as above"}, {"step": "WOCl4* → WOCl3* + Cl*", "values": "as above"}, {"step": "WOCl3* → WOCl3(g)", "rev-vdW-DF2": [3.08, 3.08, -12.4, -6.8, -3.0], "r²SCAN+rVV10": [3.3, 3.3, -14.7, -8.8, -4.6], "optB88-vdW": [3.04, 3.04, -11.9, -6.5, -2.7], "RPBE": [1.39, 1.39, 5.7, 8.1, 9.7], "log10_prefactor": 20.3}]}, "by_thermodynamics": {"about": "Each reactant's most favourable overall reaction by itself or with the film, whatever its rate, among the calculated solids and this network's gases, by rev-vdW-DF2's free energy at 300 °C.", "WOCl4": {"reaction": "3/4 WSi2(s) + WOCl4(g) → 1/2 SiO2(s) + 7/4 W(s) + SiCl4(g)", "electronic energy, and free energy at 200, 300 and 400 °C with each gas at 1 bar, in eV": {"rev-vdW-DF2": [-2.84, -2.66, -2.63, -2.59], "r²SCAN+rVV10": [-3.29, -3.11, -3.08, -3.04], "optB88-vdW": [-3.0, -2.83, -2.79, -2.76], "RPBE": [-2.39, -2.21, -2.18, -2.15]}, "agreement": "The functionals agree on the sign at 300 °C, where they differ by up to 0.90 eV, or 34% of its mean size."}, "SiH3CH3": {"reaction": "SiH3CH3(g) → SiC(s) + 3 H2(g)", "electronic energy, and free energy at 200, 300 and 400 °C with each gas at 1 bar, in eV": {"rev-vdW-DF2": [-0.01, -1.2, -1.38, -1.57], "r²SCAN+rVV10": [0.08, -1.11, -1.29, -1.48], "optB88-vdW": [0.03, -1.17, -1.35, -1.53], "RPBE": [0.6, -0.59, -0.77, -0.96]}, "agreement": "The functionals agree on the sign at 300 °C, where they differ by up to 0.61 eV, or 51% of its mean size."}}, "decomposition_in_the_gas": {"method": "Single points in Gaussian bases in our DFT code, on PBE0-D3(BJ) structures, for the single steps that a search with the learned potential OrbMol-v2 found likeliest. Saddles have transition-state theory's rates, and bonds that break without one a ceiling, from rejoining at every collision. The rates are for 10 Pa of the vapour in 100 Pa of N2, and are forward ones alone, so less is lost where the products rejoin. Surfaces, chains and routes of several steps aren't counted, and can be far faster. Against 5 measured rates of silanes' and aluminium alkyls' eliminations at high pressure, the rates were off by a mean factor of 18.1 in ωB97M-V, 19.8 in PBE0-D3(BJ) and 86.0 in r²SCAN-D4. As free-energy barriers, in ωB97M-V, 8 differences between them of over 0.2 eV (0.68 on average) were 29% off, and 100% had the right sign. So ωB97M-V missed our pass mark (tenfold, with differences under 50% off and 85% right in sign). No transition metal's rate was checked, nor the slowing at low pressure. These rates aren't in the simulation.", "WOCl4": {"fastest_at_400_°C": "WOCl4 → WOCl3 + Cl", "log10 of a ceiling on the calculated channels' forward rate per second at 200, 300 and 400 °C": {"ωB97M-V": [-11.9, -7.3, -4.2], "PBE0-D3(BJ)": [-13.7, -8.6, -5.3], "r²SCAN-D4": [-15.8, -10.2, -6.5], "ωB97M(2)": [-13.5, -8.5, -5.1], "CCSD(T)": [-12.6, -7.8, -4.6]}}, "SiH3CH3": {"fastest_at_400_°C": "SiH3CH3 → SiHCH3 + H2", "doubts": ["This molecule is one of the check's. At 915 °C and high pressure, ωB97M-V's rate for single molecules is 1.8 times too slow."], "log10 of the calculated channels' forward rate per second at 200, 300 and 400 °C": {"ωB97M-V": [-14.1, -9.2, -5.7], "PBE0-D3(BJ)": [-12.9, -8.2, -4.9], "r²SCAN-D4": [-12.6, -7.9, -4.7], "ωB97M(2)": [-15.1, -10.0, -6.4], "CCSD(T)": [-14.6, -9.5, -6.0]}}}}, "simulated_growth": {"about": "Simulated every 25 °C. Growth is the metal's atoms a nm² in the last cycle, and counts from 0.15. It's unlimited, as in chemical vapour deposition, if it's over 30 or if a dose of the precursor by itself still deposits over a quarter as much after 200 to 1,900 s of it, on the shared steps, which lack any traps or routes that this cycle's add. That deposit may then still be changing, by tenfold or more. What one reactant deposits otherwise is named at about that share, and etching is a net loss of the metal. Such rates assume an endless supply of gas. Self-limited growth needn't be saturated, since the cycle may clear the residues that stop a reactant by itself. A window is where growth is self-limited, the metal's share of the deposit is within 9 at.% of the film's, the precursor doesn't go on depositing with its residues, and no foreign solid is named. One is named only if it's favoured at the end of every dose (in unlimited growth, of the precursor's), among the elements and the incomplete set of compounds, nearly all binary, that were calculated. The face also has to hold over one atom a nm² of each of its foreign elements, even if only in whole ligands, so a solid may be favoured within a window too. Of several, the one that gains most for each of its atoms is named, though another may be more stable. Where the cycles swing, and no solid passes that test in all of them, one that passes it in over half of them is named. All four functionals put every checked deposition from a halide, a carbonyl or RuO4 too far uphill, by about half of its enthalpy's mean size, so a lack of growth, or etching, may be false even where they agree.", "doubt": "SiO or WOCl3 leaves as fast as its vapour pressure in the model allows at 550 to 600 °C in rev-vdW-DF2; 150 and 550 to 650 °C in optB88-vdW; 425 to 450 °C in RPBE. That rate is an upper bound, and the pressure can be several powers of ten off, so any etching, onset or end of growth there is unsure. Near or below the simulated amounts of O* and Si*, DFT's layers rebuild the face or react, so their saturation is unsure, and a real face may go on reacting.", "rev-vdW-DF2": {"outcomes": {"50 to 75 °C": "no growth of WSi2, with solid SiO2 favoured", "100 to 125 °C": "no growth of WSi2, with solid C favoured", "150 °C": "no growth of WSi2, with solid SiO2 favoured", "175 to 275 °C": "no growth of WSi2, with solid C favoured", "300 to 525 °C": "no growth of WSi2, with solid SiO2 favoured", "550 to 650 °C": "etching; a dose converts or removes nearly all of the main solid within reach, so the amounts may depend on that assumed depth"}, "°C": [100, 150, 200, 250, 300, 350, 400], "W in a cycle": [0, 0.032, 0.013, 0, 0, 0, 0], "Si in a cycle": [0, -0.061, 0, 0.034, 0, 0, 0], "W from the precursor alone": [0.0052, 0, 0, 0, "etches all within reach", "etches all within reach", "etches all within reach"], "still_changing_in_the_last_cycle": "200 to 225 and 525 °C", "where_the_film_loses_almost_only_Si,_which_can't_last": "125 °C", "earlier_cycles_that_did_grow_where_the_last_doesn't,_if_ten_or_more": {"175 °C": 22, "250 °C": 17, "300 °C": 10}, "at_400_°C_where_the_cycles_give_no_growth": {"left_on_each_nm2": {"O*": 15, "Si*": 15, "SiO*": 0.17}, "most_limiting_step": "The face is still slowly filling with O, of which the doses remove less than they bring."}}, "r²SCAN+rVV10": {"outcomes": {"50 to 200 °C": "no growth of WSi2, with solid SiO2 favoured", "225 °C": "no growth of WSi2, with solid C favoured", "250 °C": "no growth of WSi2, with solid SiO2 favoured", "275 to 325 °C": "no growth of WSi2, with solid C favoured", "350 to 650 °C": "no growth of WSi2, with solid SiO2 favoured"}, "°C": [100, 150, 200, 250, 300, 350, 400], "W in a cycle": [0, 0, 0, 0, 0, 0.0057, 0], "Si in a cycle": [0, -0.0053, 0, -0.0061, 0.015, 0.011, 0], "W from the precursor alone": [0, 0, 0, 0, 0, 0, -0.3], "still_changing_in_the_last_cycle": "275 and 350 °C", "where_the_film_loses_almost_only_Si,_which_can't_last": "150 and 250 °C", "at_400_°C_where_the_cycles_give_no_growth": {"left_on_each_nm2": {"O*": 16, "Si*": 7.8, "SiO*": 3.1, "H*": 0.052}}}, "optB88-vdW": {"outcomes": {"50 to 150 °C": "no growth of WSi2, with solid SiO2 favoured", "175 to 300 °C": "no growth of WSi2, with solid C favoured", "325 to 550 °C": "no growth of WSi2, with solid SiO2 favoured", "575 to 600 °C": "self-limited growth, with solid SiO2 favoured", "625 to 650 °C": "etching; a dose converts or removes nearly all of the main solid within reach, so the amounts may depend on that assumed depth"}, "°C": [100, 150, 200, 250, 300, 350, 400], "W in a cycle": [0, 0.046, 0, 0, 0, 0, 0], "Si in a cycle": [0, -0.1, 0, 0, 0.1, 0, 0], "W from the precursor alone": [0, 0.013, 0, 0, 0, "etches all within reach", "etches all within reach"], "where_the_layer_swings_from_cycle_to_cycle_so_that_the_last_ones'_mean_is_given": "550 to 600 °C", "at_400_°C_where_the_cycles_give_no_growth": {"left_on_each_nm2": {"O*": 16, "Si*": 13, "SiO*": 0.71, "H*": 0.063}, "most_limiting_step": "None was confirmed. Making WOCl4* + Si* → WOCl3* + SiCl* ten times faster both ways raises the growth a few cycles later from 5.3e-09 to 5.5e-08, the most of 34 tried that pile up no residue, but that gain fades. Over the last 20 of 200 more cycles the mean growth is about 0 with that haste, and about 0 without. No other step was followed so long."}}, "RPBE": {"outcomes": {"50 to 400 °C": "no growth of WSi2, with solid SiO2 favoured", "425 °C": "self-limited growth, off the film's composition, with solid SiO2 favoured", "450 to 550 °C": "self-limited growth, off the film's composition", "575 to 625 °C": "self-limited growth, off the film's composition; a dose converts or removes nearly all of the main solid within reach, so the amounts may depend on that assumed depth", "650 °C": "self-limited growth; a dose converts or removes nearly all of the main solid within reach, so the amounts may depend on that assumed depth"}, "°C": [100, 150, 200, 250, 300, 350, 400], "W in a cycle": [0, 0, 0, 0, 0.023, 0.032, 0.08], "Si in a cycle": [0, 0, 0, 0, -0.0051, 0.12, 0.16], "W from the precursor alone": [0, 0, 0, 0, 0.019, 0, -0.0064], "still_changing_in_the_last_cycle": "325 to 400 °C", "earlier_cycles_that_did_grow_where_the_last_doesn't,_if_ten_or_more": {"350 °C": 17, "375 °C": 26, "400 °C": 31}, "at_400_°C_where_the_cycles_give_no_growth": {"left_on_each_nm2": {"O*": 12, "Si*": 0.97, "H*": 0.41}, "most_limiting_step": "The face is still slowly filling with O, of which the doses remove less than they bring."}}, "rev-vdW-DF2, if every adsorbate crowds every other": {"50 to 250 °C": "no growth of WSi2, with solid SiO2 favoured", "275 °C": "no growth of WSi2", "300 to 425 °C": "etching", "450 to 650 °C": "etching; a dose converts or removes nearly all of the main solid within reach, so the amounts may depend on that assumed depth"}, "rev-vdW-DF2, if a metal atom can join or leave the film with one halogen, as at a kink": {"50 to 125 °C": "no growth of WSi2, with solid SiO2 favoured", "150 to 275 °C": "no growth of WSi2, with solid C favoured", "300 to 525 °C": "no growth of WSi2, with solid SiO2 favoured", "550 to 650 °C": "etching; a dose converts or removes nearly all of the main solid within reach, so the amounts may depend on that assumed depth"}}, "one_simulated_cycle": {"about": "Cycle 100 of rev-vdW-DF2's simulation at 400 °C, on each nm². Only the largest amounts are given.", "doses": [{"dose": "WOCl4", "gases_given_off_less_taken_up": {}, "left_after_its_purge": {"O*": 15, "Si*": 15, "SiO*": 0.17}, "change_in_solids": {}}, {"dose": "SiH3CH3", "gases_given_off_less_taken_up": {"H2(g)": 0.0087, "SiH3CH3(g)": -0.0078, "CH3(g)": 0.0078}, "left_after_its_purge": {"O*": 15, "Si*": 15, "SiO*": 0.17}, "change_in_solids": {}}], "atoms_still_piling_up_in_each_cycle": {"Si": 0.0056}}, "simulated_window_up_to_400_°C": {"rev-vdW-DF2": "none", "r²SCAN+rVV10": "none", "optB88-vdW": "none", "RPBE": "none", "agreement": "No functional has one.", "rev-vdW-DF2, if every adsorbate crowds every other": "none", "rev-vdW-DF2, if a metal atom can join or leave the film with one halogen, as at a kink": "none"}}